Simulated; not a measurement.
{"formula": "Ca2Cu2Zn", "space_group": "C2/c", "property": "optical response and colour of a metal", "method": {"name": "r²SCAN", "program": "dft", "known_error": "In our tests on 21 metals, its reflectance near 633 nm missed the measured one by 4 percentage points in the median, but by 19 to 28 in copper, TiN and AuAl₂, and in an earlier test by 38 in VN."}, "notes": ["The spectrum is that of independent particles, without local fields or spin–orbit coupling. The free electrons' damping isn't calculated, but taken as 0.1 eV. The transitions between bands are smeared by 0.1 eV, and their lifetimes, which would smooth peaks and dips, are left out.", "A reflectance is a flat surface's at normal incidence, and the colour is that of its mirror reflection in daylight. They and ε are means over polarisations. The film is free-standing and has that mean ε, and the sunlight is AM1.5G. The sphere is far smaller than the wavelength, and a value for a range is a mean over photon energy.", "r²SCAN puts the filled d bands of Cu too high, so any transitions from them begin too low, in a true metal by some tenths of an eV.", "The lowest plasmon is taken as the first energy at which ε₁ rises through zero with an ε₂ under 2, or under 5 if that zero is sharp. The strongest peak of energy loss can lie far higher. Over 8 eV ε₁ often grazes zero, so the plasmon can be many eV wide, and another zero could have counted. Its energy hasn't been tested against measurement."], "values": {"unscreened_plasma_energy_of_free_electrons_eV": 4.0, "least_unscreened_plasma_energy_over_polarisations_eV": 3.63, "polarisation_of_plasmon_and_onset": "in the direction in which the crystal conducts best", "lowest_plasmon_eV": 11.01, "interband_onset_eV": null, "reflectance_percent": {"450 nm": 63, "550 nm": 74, "633 nm": 73, "650 nm": 73}, "permittivity_at_633_nm": {"ε1": -13, "ε2": 10}, "interband_ε2": {"0.5 eV": 120, "0.75 eV": 65, "1 eV": 41, "1.25 eV": 25, "1.5 eV": 15, "2 eV": 9.9, "3 eV": 4.4, "5 eV": 4.1}, "plasmonic_quality_−ε1/ε2_at_633_nm": 1.2, "colour_CIELAB": {"L*": 88, "a*": -4, "b*": 8, "C*": 9}, "sunlight_absorbed_by_an_opaque_piece_percent": 26, "daylight_through_a_10_nm_film_percent": 40, "width_of_hyperbolic_range_eV": 0.0, "absorption_of_a_small_sphere_in_water_um2_per_um3": {"400 to 700 nm": 34, "700 to 1350 nm": 3.8}, "mean_interband_ε2_from_800_to_2500_nm": 47}, "structure": {"cell": {"a": 9.694, "b": 5.662, "c": 7.704, "beta": 102.84}, "sites": [["Ca", "8f", 0.1496, 0.1346, 0.1488], ["Cu", "8f", 0.1337, 0.3639, 0.502], ["Zn", "4e", 0, 0.6275, 0.25]], "relaxed_in": "r²SCAN", "starting_structure": "a calculated one from the Alexandria database"}, "ground_state": {"method": "r²SCAN", "program": "dft", "energy_above_hull_meV_per_atom": 8, "magnetic_order": "none"}, "notes_on_the_results": {"notes": ["The free electrons' plasma energy is 4.00 eV (4.7 at 20° from c, 3.6 along b and 3.6 at 33° from a). The plasmon is given for light polarised in the direction in which the crystal conducts best. With the transitions between bands, the lowest plasmon lies at 11.01 eV, where that polarisation's ε₁ rises through zero and ε₂, with the free electrons' part, is 0.68.", "Up to 8 eV, the mean ε₂ of the transitions between bands has a local peak of 5.1 at 4.4 eV. For light polarised in the direction in which the crystal conducts best, the ε₂ of the transitions between bands is already over 1 at 0.3 eV, the lowest energy that is looked at, so no onset is given. A clear window, in which it stays under 1 just above the plasmon, is looked for only where the plasmon lies under 5 eV.", "At 633 nm, by axis, ε is −17 + 7.3i at 32° from c, −12 + 11i at 45° from a and −9.1 + 13i along b. Depending on the polarisation, the reflectance runs from 64 to 84%, a contrast of 20 points.", "Between 0.5 and 5 eV, a small sphere of it in water absorbs with its most prominent peak at 3.79 eV, where its cross-section for each volume is 98 μm² per μm³ and ε is −3.0 + 2.9i for the polarisation that absorbs most. The sphere's plasmon needs ε₁ near −3.5 and a small ε₂.", "From 3.90 eV to 4.38 eV, ε₁ is negative for one polarisation and positive for another. But to count as hyperbolic it has to be larger in size than ε₂ in both, and no such range is 0.05 eV wide. Within that stretch it comes nearest at 4.16 eV, where ε is −1.9 + 2.8i at 38° from c and 1.5 + 5.0i along b."]}, "run_times": {"this_property": ["r²SCAN single point with independent-particle optics (10 atoms, 300 k-points, 150-point k-mesh for the optics, 152 bands, k·p interpolation between the k-points): 44 s on 16 vCPUs (AMD EPYC)."]}}